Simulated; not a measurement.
{"property": "cleavage", "host": "IrO2", "host_structure": "rutile-type", "plane": "(0 0 1)", "series": ["The cleavage of rutile-type IrO2", "The cleavage of rutile-type crystals on (0 0 1)"], "definition": "The work of separation is the energy to part the crystal at a cut, per unit area, and so is the sum of the two new faces' energies. The rigid one moves the two sides apart with no atom relaxed, and the traction is its slope with the opening. The cut is the one with the lowest relaxed work that was found in the plane's own cell, and the lowest work also counts any wider cell that was searched. Griffith's toughness is the stress intensity at which a sharp mode-I crack on this plane releases the lowest work, by anisotropic elasticity in plane strain. It is given as a range over the directions of the crack's front. It leaves out lattice trapping and plastic flow, so a ductile metal's real toughness is far higher. The z axis is the plane's normal, so a slab's upper face is (0 0 1).", "method": "r²SCAN in VASP 6.6.1 (a patched build), on 30 atoms that are 15.8 Å thick, in a cell of 4.49 × 4.49 Å, with about 12.5 Å of vacuum once they're apart. The learned potential PET-MAD ranked 7 cuts of the plane's own cell, and searched the lowest for other forms, in 130 relaxations from shakes and bursts of heat. It searched 2 doubled cells likewise, for reconstructions and stepped cuts, in 760 more. r²SCAN then relaxed the starts that are listed, and every value and structure here is DFT's. No atom was added or removed, and a reconstruction of a longer period would be missed. Forms in which N or O pairs as in a molecule were left out, where there was any other. Proposed forms in which a layer peels off were left out, since in a metastable crystal they begin another phase. So were clean faces on which the search's heat or hard shakes had put an atom on another element's site, or sunk one metal below another, which takes diffusion. The slab's middle, with 6 of its atoms, was held as in the crystal. The rest was relaxed on 25 k-points, and the energy is on 72 k-points, with Methfessel–Paxton smearing of 0.2 eV and, where its faces differ, a dipole correction. A relaxation had that only if the slab has a gap and its two vacuum levels differ by over 1 eV. The closed cell has the same points in the plane, and its cut was opened by lengthening its third vector, with fewer points along that as it opens, which can move the curve's tail by up to 3% of the work. All values are from plane waves to 600 eV and the PAW datasets Ir_sv_GW and O_GW_new. Stresses were corrected for the basis's Pulay stress. Moments, parallel on each face, were tried on any d elements among the atoms that lose bonds. A magnetic state is given if it's over 4 meV lower, so where moments are just setting in, a traction can be too high by a few per cent of the peak. PBEsol, RPBE and r²SCAN+rVV10 repeated the key energies, and the traction at r²SCAN's peak, as single points on its structures, strained to their own lattices, but for r²SCAN+rVV10, which is on r²SCAN's. The other functionals had the starting moments of r²SCAN's magnetic states, and tried no others. Bader's charges are from critic2. Neighbours are listed out to 2.39 Å, or to 1.22 times the nearest one's distance if that is more, and gaps are those on the k-mesh. There is no spin–orbit coupling, zero-point motion or temperature.", "known_errors": "The main method missed its check against published measurements, most of them taken from abstracts or at second hand: Griffith's toughness was off by 64% (1.3 MPa√m) at the median of 12 measured planes of metallic crystals, and too low in 9, as plastic flow adds to the real one, and the order was right in 60% of the pairs whose measurements differ by over 30%. The plane of lowest toughness was one that is seen to cleave most readily in 36 of 47 crystals. In a sample of planes, a finer k-mesh or a thicker slab moved the work by under 1%, but by 3% where a face reconstructs deeply. Single points in a second code, our DFT code, on the same structures gave most works within 2%, and all within about 4%. With dispersion a slab still attracts its images: twice the vacuum raised such functionals' works by up to 0.013 J/m², which is 3% of a layered crystal's. A harder search of the wider cells was then added wherever a wider form competes, except in metallic elements, but such a plane may have a still lower one. The traction is that of the cut of the lowest rigid work, and on the learned potential another cut's peak is over 10% lower in 4% of planes.", "doubts": ["Some of these results are doubtful; see the notes after them."], "rigid_work_of_separation_J_per_m2": {"r2SCAN": 6.33, "PBEsol": 6.28, "RPBE": 4.82, "r2SCAN+rVV10": 6.88}, "relaxed_work_of_separation_J_per_m2": {"r2SCAN": 5.63, "PBEsol": 5.55, "RPBE": 4.08, "r2SCAN+rVV10": 6.18}, "relaxed_work_of_separation_in_a_wider_cell_J_per_m2": {"r2SCAN": 5.26, "PBEsol": 4.95, "RPBE": 3.4, "r2SCAN+rVV10": 5.87}, "agreement_on_the_lowest_work": "The methods span 2.47 J/m², or 51% of their mean size.", "peak_traction_GPa": {"r2SCAN": 59.2, "PBEsol": 60.7, "RPBE": 49.3, "r2SCAN+rVV10": 61.0}, "agreement_on_the_traction": "The methods span 11.7 GPa, or 20% of their mean size.", "opening_at_the_peak_r2SCAN_ang": 0.39, "Griffith_toughness_r2SCAN_MPa_sqrt_m": [1.51, 1.56], "stiffness_along_the_normal_r2SCAN_GPa": 669, "cut": {"bonds_broken_in_the_cell": "4 Ir–O of 1.99 Å", "outermost_atoms": "1 Ir + 2 O on both faces", "gap_between_its_atomic_planes_ang": 1.58, "bonds_broken_per_nm2": 19.9, "rigid_work_per_broken_bond_r2SCAN_eV": 1.99}, "perfect_crystal_r2SCAN": {"space_group": "P4_2/mnm (136)", "conventional_cell_to_which_the_indices_refer": {"a_ang": 4.488, "c_ang": 3.161}, "atoms": [{"element": "Ir", "neighbours_ang": "2 O at 1.958, 4 O at 1.994", "bader_charge_e": 1.83}, {"element": "O", "neighbours_ang": "1 Ir at 1.958, 2 Ir at 1.994", "bader_charge_e": -0.92}]}, "rigid_opening_r2SCAN": {"columns": ["opening_ang", "energy_J_per_m2", "traction_GPa", "largest_moment_muB"], "rows": ["0 | 0.0 | 0.04 | –", "0.15 | 0.345 | 40.8 | –", "0.3 | 1.103 | 57.3 | –", "0.39 | 1.622 | 59.2 | 0.28", "0.45 | 1.977 | 58.9 | 0.3", "0.6 | 2.831 | 54.2 | 0.32", "0.8 | 3.812 | 43.7 | 0.33", "1.05 | 4.734 | 30.3 | 0.36", "1.4 | 5.486 | 14.7 | 1.07", "1.9 | 5.971 | 5.97 | 1.4", "2.6 | 6.216 | 1.89 | 1.5", "3.6 | 6.311 | 0.38 | 1.53", "apart | 6.334 | – | 1.53"]}, "starts_on_the_coarser_mesh_r2SCAN": [{"start": "the rigid cut", "work_J_per_m2": 5.65}, {"start": "the rigid cut", "cut": {"bonds_broken_in_the_cell": "1 Ir–O of 1.96 Å, 4 Ir–O of 1.99 Å", "outermost_atoms": "1 O on the upper face and 1 Ir + 1 O on the lower", "shape": "it shares one atomic plane's atoms between the sides"}, "work_J_per_m2": 6.56}, {"start": "the rigid cut", "cut": {"bonds_broken_in_the_cell": "4 Ir–O of 1.96 Å, 4 Ir–O of 1.99 Å", "outermost_atoms": "2 O on both faces", "shape": "the sides interlock by 1.58 Å"}, "work_J_per_m2": 8.12}, {"start": "the potential's lowest", "cut": {"bonds_broken_in_the_cell": "1 Ir–O of 1.96 Å, 4 Ir–O of 1.99 Å", "outermost_atoms": "1 O on the upper face and 1 Ir + 1 O on the lower", "shape": "it shares one atomic plane's atoms between the sides"}, "work_J_per_m2": 6.16}, {"start": "the potential's lowest", "work_J_per_m2": 6.29}, {"start": "a trial of moments", "work_J_per_m2": 5.63, "ended": "as the one given"}, {"start": "a shake of the best", "work_J_per_m2": 5.63}, {"start": "the potential's lowest", "cells": 2, "cut": "another, which is stepped", "work_J_per_m2": 5.71}, {"start": "the potential's lowest", "cells": 2, "cut": "another, which is stepped", "work_J_per_m2": 5.66}, {"start": "the potential's lowest", "cells": 2, "cut": "another, which is stepped", "work_J_per_m2": 5.36}, {"start": "a trial of moments", "cells": 2, "cut": "another, which is stepped", "work_J_per_m2": 5.26, "ended": "as the one given"}], "relaxed_slab_r2SCAN": {"work_function_eV": 5.04, "moment_muB_per_cell": 0.27, "outermost_atoms_of_either_face": [{"element": "O", "depth_ang": 0.0, "moved_outwards_ang": 0.01, "moved_sideways_ang": 0.07, "neighbours_ang": "1 Ir at 1.897, 1 Ir at 1.966", "bader_charge_e": -0.86, "moment_muB": 0.11}, {"element": "Ir", "depth_ang": 0.17, "moved_outwards_ang": -0.16, "moved_sideways_ang": 0.0, "neighbours_ang": "2 O at 1.897, 2 O at 1.918", "bader_charge_e": 1.62, "moment_muB": 0.29}, {"element": "Ir", "depth_ang": 1.49, "moved_outwards_ang": 0.11, "moved_sideways_ang": 0.0, "neighbours_ang": "2 O at 1.942, 2 O at 1.966, 2 O at 2.062", "bader_charge_e": 1.82, "moment_muB": -0.12}, {"element": "O", "depth_ang": 1.64, "moved_outwards_ang": -0.04, "moved_sideways_ang": 0.02, "neighbours_ang": "1 Ir at 1.918, 1 Ir at 1.942, 1 Ir at 2.006", "bader_charge_e": -0.86, "moment_muB": -0.02}], "structure": {"cell_ang": [[4.488, 0.0, 0.0], [0.0, 4.488, 0.0], [0.0, 0.0, 26.7]], "atoms_ang": ["Ir -2.244 -2.244 6.407", "O -0.908 -3.580 6.235", "O -3.580 -0.908 6.235", "Ir 0.000 0.000 7.724", "O -1.369 -1.369 7.872", "O -3.119 -3.119 7.872", "Ir -2.244 -2.244 9.451", "O -0.859 -3.629 9.390", "O -3.629 -0.859 9.390", "Ir 0.000 0.000 10.970", "O -1.382 -1.382 10.997", "O -3.106 -3.106 10.997", "Ir -2.244 -2.244 12.572", "O -0.859 -3.629 12.572", "O -3.629 -0.859 12.572", "Ir 0.000 0.000 14.153", "O -1.385 -1.385 14.153", "O -3.103 -3.103 14.153", "Ir -2.244 -2.244 15.755", "O -0.862 -3.626 15.728", "O -3.626 -0.862 15.728", "Ir 0.000 0.000 17.273", "O -1.385 -1.385 17.335", "O -3.103 -3.103 17.335", "Ir -2.244 -2.244 19.001", "O -0.875 -3.613 18.852", "O -3.613 -0.875 18.852", "Ir 0.000 0.000 20.317", "O -1.336 -1.336 20.490", "O -3.152 -3.152 20.490"]}}, "slab_in_the_wider_cell_r2SCAN": {"cell": "6.35 × 6.35 Å", "sort": "a stepped cut, which shares the atoms otherwise between the sides", "work_function_eV": {"upper_face": 5.77, "lower_face": 6.83}, "moment_muB_per_cell": 1.57, "outermost_atoms_of_the_upper_face": [{"element": "O", "depth_ang": 0.0, "neighbours_ang": "2 Ir at 1.902", "bader_charge_e": -0.8, "moment_muB": 0.0}, {"element": "O", "depth_ang": 0.77, "neighbours_ang": "1 Ir at 1.779", "bader_charge_e": -0.62, "moment_muB": 0.7}, {"element": "Ir", "depth_ang": 0.85, "neighbours_ang": "2 O at 1.903, 2 O at 2.014", "bader_charge_e": 1.35, "moment_muB": -0.24}, {"element": "Ir", "depth_ang": 0.88, "neighbours_ang": "2 O at 1.901, 2 O at 2.026", "bader_charge_e": 1.4, "moment_muB": 0.3}, {"element": "Ir", "depth_ang": 2.15, "neighbours_ang": "1 O at 1.779, 2 O at 1.986, 1 O at 2.032, 1 O at 2.077", "bader_charge_e": 1.73, "moment_muB": 0.79}], "outermost_atoms_of_the_lower_face": [{"element": "O", "depth_ang": 0.0, "neighbours_ang": "1 Ir at 1.699", "bader_charge_e": -0.58, "moment_muB": -0.02}, {"element": "O", "depth_ang": 0.96, "neighbours_ang": "1 Ir at 1.713", "bader_charge_e": -0.59, "moment_muB": 0.24}, {"element": "O", "depth_ang": 1.05, "neighbours_ang": "1 Ir at 1.806, 1 Ir at 2.074", "bader_charge_e": -0.78, "moment_muB": 0.02}, {"element": "Ir", "depth_ang": 1.37, "neighbours_ang": "1 O at 1.699, 1 O at 1.886, 1 O at 1.936, 1 O at 2.028, 1 O at 2.074", "bader_charge_e": 1.95, "moment_muB": -0.05}, {"element": "O", "depth_ang": 1.73, "neighbours_ang": "1 Ir at 1.864, 1 Ir at 1.886", "bader_charge_e": -0.8, "moment_muB": -0.05}], "structure": {"cell_ang": [[4.488, -4.488, 0.0], [4.488, 4.488, 0.0], [0.0, 0.0, 29.9]], "atoms_ang": ["Ir -0.151 0.059 9.446", "O -2.265 -2.248 6.120", "O -3.510 -4.860 7.893", "Ir 4.471 0.010 9.397", "O 4.478 -2.440 7.171", "O 1.392 -3.104 9.411", "Ir -2.595 -3.204 7.485", "O -0.882 -3.905 7.849", "O -2.484 0.480 7.080", "Ir 2.956 -2.931 8.011", "O 3.548 -3.650 11.072", "O 0.844 -0.843 10.995", "Ir -0.001 0.007 12.588", "O -1.393 -1.340 9.398", "O -3.144 -3.116 9.436", "Ir 4.494 -0.014 12.573", "O 3.201 -1.507 9.442", "O 1.347 -3.076 12.584", "Ir -2.215 -2.217 10.931", "O -0.841 -3.635 10.986", "O -3.597 -0.837 10.988", "Ir 2.207 -2.224 10.996", "O 3.629 -3.629 14.153", "O 0.859 -0.859 14.153", "Ir 0.000 0.000 15.733", "O -1.376 -1.391 12.569", "O -3.097 -3.098 12.558", "Ir 4.488 0.000 15.733", "O 3.093 -1.380 12.572", "O 1.385 -3.103 15.733", "Ir -2.244 -2.244 14.153", "O -0.859 -3.629 14.153", "O -3.629 -0.859 14.153", "Ir 2.244 -2.244 14.153", "O 3.610 -3.646 17.316", "O 0.843 -0.877 17.316", "Ir -0.025 -0.025 18.909", "O -1.385 -1.385 15.733", "O -3.103 -3.103 15.733", "Ir 4.504 0.016 18.900", "O 3.103 -1.385 15.733", "O 1.389 -3.099 18.912", "Ir -2.238 -2.238 17.301", "O -0.844 -3.619 17.308", "O -3.618 -0.844 17.308", "Ir 2.248 -2.240 17.325", "O 3.683 -3.614 20.537", "O 0.875 -0.805 20.537", "Ir 0.715 0.714 21.850", "O -1.387 -1.387 18.891", "O -3.134 -3.134 18.830", "Ir 3.796 -0.693 21.829", "O 3.115 -1.374 18.892", "O 1.494 -2.994 21.935", "Ir -2.365 -2.366 20.405", "O -0.900 -3.669 20.496", "O -3.668 -0.900 20.496", "Ir 2.288 -2.201 20.554", "O 4.529 -2.213 22.704", "O 2.276 0.040 22.704"]}}, "notes_on_the_results": {"doubts": ["From either of two starts, a single point for PBEsol's value kept under half the moments of the state that it repeats, so it may be another magnetic state's.", "From either of two starts, a single point for RPBE's value kept under half the moments of the state that it repeats, so it may be another magnetic state's.", "r²SCAN gave the host's atoms at the faces moments of up to 1.53 μB, though the crystal isn't a magnet. It tends to overstate metals' magnetism.", "The wider slab's relaxation reaches its held middle, whose bonds changed by up to 0.8% and whose forces reach 0.6 eV/Å. So a thicker slab may give a lower work."]}, "run_times": ["r²SCAN relaxation of the crystal, in VASP (6 atoms): 349 s on 32 vCPUs (AMD EPYC).", "a search of cuts and their faces on the learned potential PET-MAD (30 atoms): 434 s on 16 vCPUs (Intel Xeon).", "r²SCAN relaxation of a slab, in VASP, 20 runs (30 to 60 atoms): 1,284 to 16,564 s each on 32 vCPUs (AMD EPYC, Intel Xeon).", "r²SCAN relaxation of a slab, from a shake, in VASP (30 atoms): 3,928 s on 32 vCPUs (AMD EPYC).", "r²SCAN single point of a slab, in VASP, 9 runs (30 to 60 atoms): 253 to 14,150 s each on 32 vCPUs (AMD EPYC, Intel Xeon).", "r²SCAN single point of the closed cell, in VASP (30 atoms): 224 s on 32 vCPUs (AMD EPYC).", "r²SCAN single point of a partly opened cut, in VASP, 11 runs (30 atoms): 352 to 1,770 s each on 32 vCPUs (AMD EPYC, Intel Xeon).", "PBEsol relaxation of the crystal, in VASP (6 atoms): 69 s on 32 vCPUs (AMD EPYC).", "PBEsol single point of the closed cell, in VASP (30 atoms): 278 s on 32 vCPUs (AMD EPYC).", "PBEsol single point of a slab, in VASP, 8 runs (30 to 60 atoms): 518 to 9,426 s each on 32 vCPUs (AMD EPYC).", "PBEsol single point of a partly opened cut, in VASP, 2 runs (30 atoms): 510 to 654 s each on 32 vCPUs (AMD EPYC).", "RPBE relaxation of the crystal, in VASP (6 atoms): 79 s on 32 vCPUs (Intel Xeon).", "RPBE single point of the closed cell, in VASP (30 atoms): 234 s on 32 vCPUs (AMD EPYC).", "RPBE single point of a slab, in VASP, 8 runs (30 to 60 atoms): 566 to 14,349 s each on 32 vCPUs (AMD EPYC, Intel Xeon).", "RPBE single point of a partly opened cut, in VASP, 2 runs (30 atoms): 660 to 767 s each on 32 vCPUs (AMD EPYC).", "r²SCAN+rVV10 single point of the closed cell, in VASP (30 atoms): 499 s on 32 vCPUs (AMD EPYC).", "r²SCAN+rVV10 single point of a slab, in VASP, 6 runs (30 to 60 atoms): 1,200 to 12,389 s each on 32 vCPUs (AMD EPYC, Intel Xeon).", "r²SCAN+rVV10 single point of a partly opened cut, in VASP, 2 runs (30 atoms): 1,308 to 1,834 s each on 32 vCPUs (AMD EPYC).", "a search of faces in a wider cell on the learned potential PET-MAD, 4 runs (60 atoms): 541 to 1,364 s each on 16 vCPUs (AMD EPYC).", "r²SCAN phonons and stiffness of the unstrained crystal, in VASP (24 atoms): 1,745 s on 32 vCPUs (AMD EPYC)."]}